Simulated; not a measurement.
{"formula": "Zn2FeWO6", "space_group": "P1", "property": "relaxed structure and formation energy", "method": {"name": "r²SCAN+U (U = 2.5 eV on Fe and 3 eV on W)", "program": "dft", "known_error": "On oxides and halides with a U in our tests, it missed measured formation enthalpies by 0.03 eV per atom and volumes by 1% on average. Its competing phases and elements may have used one too. Put on one zero, their energies agreed within 0.13 meV per atom in nine of ten, but about one magnetic run in fifty ended in another state."}, "notes": ["A learned potential took the relaxation's first steps, and DFT finished it. No distortion of lower symmetry was looked for, except any that an order of spins or orbitals brings, so the crystal may be unstable against one.", "The values with spin–orbit coupling rest on a further run, with no atom moved and the spins started along c. All the others leave it out.", "The hull is built from a list of measured and predicted phases of these elements, in the same method. Most of those were relaxed by a learned potential and then loosely by DFT, which in a few left the potential's cell as it was.", "The energies of the metals with a U, and of O₂, F₂ and Cl₂, each have a shift that is fitted to measured formation enthalpies.", "A label such as Zn1 counts that element's sites, in the structure's order.", "The formation energy is relative to hcp Zn, Fe's fitted energy, W's fitted energy and O₂'s fitted energy.", "Its gap is called direct or indirect in the zone of the magnetic cell, which is twice as large as the crystal's primitive cell and folds its bands.", "The formation energy isn't corrected for spin–orbit coupling.", "In our tests on oxides, the gap in r²SCAN with a U missed measured ones by 0.5 eV on average, and was about as often too wide as too narrow.", "r²SCAN+U can choose the wrong magnetic order, or give one to a crystal that really has none."], "caution": "Some of these results are doubtful; see the notes after them.", "values": {"formation_energy_eV_per_atom": -1.846, "energy_above_hull_meV_per_atom": 64, "band_gap_eV": 1.66, "gap_is_direct": false, "least_direct_gap_eV": 1.67, "density_g_per_cm3": 7.11, "volume_Å3_per_atom": 10.9, "magnetic_order": "antiferromagnetic", "kind_of_order_is_decided_in_this_method": true, "net_moment_μB_per_formula_unit": 0.0, "band_gap_with_spin_orbit_eV": 1.59, "dimensions_of_bonding": 3, "is_polar": true, "nearest_neighbours_Å": {"W–O": 1.85, "Zn–O": 1.9, "Fe–O": 2.02}, "neighbours": {"Zn1": "6 O (3 at 1.90 to 1.91 and 3 at 2.68 to 2.72 Å) [ZnO₃ trigonal plane; 3 more O at 3.00 to 3.06 Å]", "Zn2": "6 O at 2.01 to 2.25 Å [ZnO₆ octahedron, uneven bonds, angles 72 to 109°]", "Fe": "6 O at 2.02 to 2.25 Å [FeO₆ octahedron, uneven bonds, angles 85 to 99°]", "W": "6 O at 1.85 to 2.03 Å [WO₆ octahedron, angles 80 to 98°]", "O1, O2 and O4": "2 Zn (1 at 1.90 to 1.91 and 1 at 2.16 to 2.25 Å), 1 W at 1.99 to 2.03 Å and 1 Fe at 2.02 to 2.13 Å", "O3, O5 and O6": "1 W at 1.85 to 1.87 Å, 2 Zn (1 at 2.01 to 2.04 and 1 at 2.68 to 2.72 Å) and 1 Fe at 2.12 to 2.25 Å"}, "shortest_distances_of_other_pairs_Å": {"Zn–W": 2.95, "Zn–Fe": 3.06, "Zn–Zn": 3.45, "Fe–W": 3.72}, "lowest_mixture_of_other_formulas": [{"formula": "FeWO4", "space_group": "P2/c", "share_of_atoms": 0.6, "formation_energy_eV_per_atom": -2.043, "structure_is_from": "the Materials Project"}, {"formula": "ZnO", "space_group": "P6_3mc", "share_of_atoms": 0.4, "formation_energy_eV_per_atom": -1.71, "structure_is_from": "the Materials Project"}], "energy_above_that_mixture_meV_per_atom": 64}, "structure": {"cell": {"a": 5.173, "b": 5.198, "c": 5.505, "alpha": 91.32, "beta": 117.14, "gamma": 119.27}, "sites": [["Zn", "1a", 0, 0, 0], ["Zn", "1a", 0.0673, 0.534, 0.6097], ["Fe", "1a", 0.485, 0.2409, 0.736], ["W", "1a", 0.4946, 0.748, 0.2449], ["O", "1a", 0.0117, 0.6405, 0.9567], ["O", "1a", 0.3155, 0.3617, 0.9542], ["O", "1a", 0.3262, 0.4987, 0.4425], ["O", "1a", 0.5921, 0.9462, 0.965], ["O", "1a", 0.6052, 0.113, 0.4529], ["O", "1a", 0.9393, 0.8259, 0.4436]], "relaxed_in": "r²SCAN+U (U = 2.5 eV on Fe and 3 eV on W)", "before_relaxation": {"source": "a calculated one from the Alexandria database", "space_group": "P1", "cell": {"a": 5.262, "b": 5.286, "c": 5.597, "alpha": 91.18, "beta": 117.31, "gamma": 119.32}, "sites": [["Zn", "1a", 0, 0, 0], ["Zn", "1a", 0.0722, 0.5365, 0.6173], ["Fe", "1a", 0.4943, 0.2456, 0.7471], ["W", "1a", 0.5025, 0.7508, 0.2566], ["O", "1a", 0.0227, 0.6459, 0.9771], ["O", "1a", 0.3329, 0.3697, 0.9773], ["O", "1a", 0.344, 0.5082, 0.4665], ["O", "1a", 0.6057, 0.9555, 0.9845], ["O", "1a", 0.622, 0.1195, 0.4743], ["O", "1a", 0.9552, 0.8358, 0.4682]]}}, "notes_on_the_results": {"notes": ["Through its 6 O, Zn1 shares a face with 1 Fe, edges with 3 W, and corners with 6 Zn (Zn–O–Zn 116 to 123°) and 3 Fe. Through its 6 O, Zn2 shares a face with 1 W, edges with 3 Fe, and corners with 6 Zn (Zn–O–Zn 116 to 123°) and 3 W. Through its 6 O, Fe shares a face with 1 Zn, edges with 3 Zn, and corners with 3 Zn and 6 W. Through its 6 O, W shares a face with 1 Zn, edges with 3 Zn, and corners with 3 Zn and 6 Fe.", "Another structure of this formula, one from the Materials Project in space group P2_1/c, lies 21 meV per atom above the crystal.", "Occupations of the d shells' natural orbitals, out of 1 for each spin, with U = 2.5 eV on Fe and 3 eV on W: Fe, majority 1.00 × 3, 0.99, 0.98 and minority 0.98, 0.12, 0.08, 0.04, 0.03; W, 0.40, 0.39, 0.35, 0.34, 0.33 in both spins.", "The electrons with a U may settle in several states, and this is the lowest that a search found in this cell."]}, "run_times": {"relaxation_and_ground_state": ["The learned potential PET-OMat, first guess at the structure, which DFT may not use (10 atoms): 10 s on 4 vCPUs (Intel Xeon).", "r²SCAN+U single point, 10 runs: from 16 s (10 atoms, 100 k-points, light settings) to 60 s (10 atoms, 100 k-points, spin-polarised) on 4 vCPUs, summing to 4.9 min.", "r²SCAN+U single point, 7 runs (20 atoms, 40 k-points, spin-polarised, light settings): 14 to 20 s each on 16 vCPUs (AMD EPYC), summing to 1.9 min.", "r²SCAN+U search for the lowest filling of the orbitals, 2 runs (spin-polarised, light settings): 21 s (20 atoms, 12 k-points) and 80 s (10 atoms, 3×3×3 k-mesh) on 4 vCPUs (AMD EPYC).", "r²SCAN+U relaxation, 4 runs (spin-polarised): from 30 s (10 atoms, 100 k-points, 9 steps) to 79 s (20 atoms, 196 k-points, 5 steps) on 16 vCPUs (AMD EPYC), summing to 3.1 min.", "r²SCAN+U single point with band energies, 3 runs (20 atoms, spin-polarised): from 19 s (32 k-points, bands at 12 k-points) to 60 s (196 k-points, bands at 134 k-points) on 16 vCPUs (AMD EPYC), summing to 1.9 min.", "r²SCAN+U+SOC single point with band energies (20 atoms, 32 k-points, bands at 12 k-points): 1.9 min on 16 vCPUs (AMD EPYC).", "Together these used 2.8 vCPU-hours."]}}